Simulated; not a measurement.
{"formula": "InUF6", "space_group": "Fm-3m", "property": "effective masses", "method": {"name": "r²SCAN+U without spin–orbit coupling or phonons, as the bare bands' conductivity masses, averaged over each edge's carriers at 300 K", "program": "The DFT code and BoltzTraP2 26.3.1"}, "notes": ["The distance to the next band is the least at one k-point, among the states within 0.1 eV of the edge.", "The masses are averaged over magnetic domains.", "The moments are held in their order, which a real crystal may have lost at 300 K. Another order, even of nearly the same energy, can halve or double a heavy mass.", "Values are capped at 50 mₑ. A heavier mass is only rough, and the interpolation's noise can make it far too light.", "These masses can depend strongly on the U, and with the same U two codes differed by a quarter in one of our tests. Real carriers in such a crystal may hop as small polarons, which are left out.", "In reality an actinide's 5f bands are much changed by spin–orbit coupling and by correlation, which are left out, so the figures for any edge that is made of them are only a rough guide.", "The remaining notes are on the crystal's structure and ground state.", "The ground state's moments on uranium are the spins alone, without the orbital moments that spin–orbit coupling brings. The real moments on uranium, and their order, may be quite different, or they may vanish.", "In our tests on UO₂, CeO₂ and CeF₃, the gap in r²SCAN+U was about 1 to 3 eV too narrow (against the measured gaps in Chen and Kaltsoyannis, J. Phys. Chem. C 126, 11426, 2022; Lukens et al., Chemical Science, 2023; and Itoh et al., Journal of Luminescence, 2009).", "With spin–orbit coupling a gap in r²SCAN+U is usually too narrow, so it needn't be nearer the real one than the gap without.", "r²SCAN+U can choose the wrong magnetic order, or give one to a crystal that really has none."], "caution": "Some of these results are doubtful; see the notes after them.", "values": {"electron_mass_mₑ": "over 50", "electron_density_of_states_mass_mₑ": "over 50", "distance_to_the_next_conduction_band_of_its_spin_eV": 0.0, "hole_mass_mₑ": 10, "hole_density_of_states_mass_mₑ": 14, "effective_density_of_valence_states_at_300_K_per_cm3": 1.3e+21, "distance_to_the_next_valence_band_of_its_spin_eV": 0.0}, "structure": {"cell": {"a": 9.594}, "sites": [["In", "4a", 0, 0, 0], ["U", "4b", 0.5, 0.5, 0.5], ["F", "24e", 0.2826, 0, 0]], "relaxed_in": "r²SCAN+U (U = 1 eV on uranium)", "starting_structure": "a calculated one from the Alexandria database"}, "ground_state": {"method": "r²SCAN+U", "program": "dft", "energy_above_hull_meV_per_atom": 182, "magnetic_order": "antiferromagnetic"}, "notes_on_the_results": {"notes": ["Electrons: 990 mₑ in all directions. Their density-of-states mass, with all bands and valleys, is 59 mₑ. Two bands of one spin meet at the edge, to within 5 meV.", "The magnetic cell is twice as large as the crystal's primitive cell. That folds the bands, so the next band can be the same one, brought from another wavevector."], "on_the_method": {"known_error": "We have no test on magnets or on bands as narrow as its electrons' and holes', whose masses depend strongly on the functional and the U, and whose real carriers often hop as small polarons."}}, "run_times": {"this_property": ["r²SCAN+U single point with band energies, 5 runs (16 atoms, 108 k-points, spin-polarised): from 12 s (bands at 16 k-points) to 64 s (bands at 320 k-points) on 16 vCPUs (AMD EPYC), summing to 3.0 min.", "BoltzTraP2, band interpolation and Boltzmann transport (16 atoms, 22 bands, 162 irreducible k-points): 6 s on 4 vCPUs (Intel Xeon).", "Together these used 48 vCPU-minutes."]}}